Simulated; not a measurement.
{"formula": "MgB2", "space_group": "P6/mmm", "property": "sound speeds, the Debye temperature, and rough estimates of the thermal conductivity", "method": {"name": "Christoffel's equation for sound, starting from the crystal as relaxed in RPBE", "program": "dft", "run_in": "RPBE", "by_quantity": ["Debye temperature, longitudinal speed of sound, transverse speed of sound: RPBE, from the elastic constants"], "in_general": "The elastic constants, from strained cells in the ground state's own method, give the speeds and the Debye temperature. Cahill's model gives the conductivity of a glass, and Slack's formula a rough one for the crystal, with no scattering calculated and the anharmonicity guessed from Poisson's ratio. In our test on 51 measured crystals, with r²SCAN's elastic constants, Slack's was typically off by a factor of 2.6, either way. The ground state's own program gives the stresses. Our own scripts fit the elastic constants to them, and apply the published formulas."}, "structure": {"cell": {"a": 3.096, "c": 3.557}, "sites": [["Mg", "1a", 0, 0, 0], ["B", "2d", "1/3", "2/3", 0.5]], "relaxed_in": "RPBE", "starting_structure": "a measured one from the Crystallography Open Database"}, "values": {"longitudinal_sound_speed_of_a_polycrystal_in_km/s": 10.67, "shear_sound_speed_of_a_polycrystal_in_km/s": 6.65, "Debye_mean_of_the_sound_speeds_in_km/s": 7.13, "highest_sound_speed_in_any_direction_in_km/s": 12.57, "lowest_sound_speed_in_any_direction_in_km/s": 5.1, "acoustic_impedance_of_a_polycrystal_in_MRayl": 27.6, "Debye_temperature_from_the_elastic_constants_in_K": 991, "least_lattice_thermal_conductivity_at_300_K_by_Cahill's_model_in_W/(m_K)": 1.72, "lattice_thermal_conductivity_at_300_K_by_Slack's_formula_in_W/(m_K)": null}, "notes_on_the_results": {"notes": ["Sound, from the elastic constants by the DFT code's RPBE: in a polycrystal 10.67 km/s lengthwise and 6.65 in shear, from a bulk modulus of 142 GPa, a shear modulus of 114 GPa and a density of 2.58 g/cm³. Its acoustic impedance is 27.6 MRayl.", "The three waves' speeds in km/s are 12.57, 8.27 and 5.10 along a; 9.95, 5.10 and 5.10 along c. Over all directions they range from 5.10 to 12.57.", "Debye temperature: 991 K, from a mean speed of 7.13 km/s, which is over the single crystal's directions and weights the slowest waves most.", "Cahill's model gives 1.72 W/(m K) at 300 K for the conductivity that its lattice would have as a glass, which is roughly the least that it could have.", "In RPBE it is a metal, whose electrons carry and scatter heat, so Slack's estimate is left out."]}, "run_times": {"this_calculation": ["RPBE relaxation in a fixed cell for the elastic constants, 2 runs (3 atoms, 12,096 k-points, 1 step): 3 s each on 4 vCPUs (Intel Xeon).", "RPBE relaxation in a fixed cell for the elastic constants, 2 runs (3 atoms, 12,096 k-points): 16 s (5 steps) and 67 s (3 steps) on 16 vCPUs (Intel Xeon).", "Together these used 23 vCPU-minutes."]}}